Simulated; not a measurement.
{"formula": "NbZn3", "space_group": "Pm-3m", "property": "surface energy and work function", "of": {"face": "(1 1 0)", "termination": "half a plane of Zn, with NbZn at 1.38 Å beneath it as cut"}, "method": {"name": "r²SCAN on a slab", "program": "dft", "known_error": "In our r²SCAN tests, work functions were 0.2 eV too low on average and up to 0.7 (37 faces of 16 crystals), and five elements' mean surface energies within 21% of measurement; compounds' are untested."}, "notes": ["The surface stress is rough: in our test on one face of a metal, it went from 0.8 to 1.9 N/m with the mesh and the thickness.", "The cut leaves half of one plane on each side, and a face that ends in a whole plane can have very different values.", "The cut breaks 27.9 Nb–Zn (2.76 Å) and 27.9 Zn–Zn (2.76 Å) bonds per nm², for the two new faces together.", "The slab is bare and stoichiometric. A learned potential (PET-OMat) chose its cut and starting positions, from which r²SCAN relaxed it. A reconstruction may have been missed, and no other thickness was tried."], "structure": {"cell": {"a": 3.901}, "sites": [["Nb", "1a", 0, 0, 0], ["Zn", "3c", 0, 0.5, 0.5]], "relaxed_in": "r²SCAN", "starting_structure": "a measured one from the Crystallography Open Database", "slab": {"atoms": 48, "thickness_A": 16.6, "surface_cell": {"a": 5.52, "b": 7.8, "gamma": 90.0}}}, "values": {"surface_energy_J_per_m2": 2.15, "work_function_eV": 4.14, "tensile_surface_stress_averaged_over_directions_N_per_m": 1.0, "outer_atoms_move_out_from_slab_middle_A": {"Zn": -0.18}}, "ground_state": {"method": "r²SCAN", "program": "dft", "energy_above_hull_meV_per_atom": 0, "magnetic_order": "none"}, "notes_on_the_results": {"notes": ["Another cut of this face gives 2.27 J/m², as the mean of its two sides."]}, "run_times": {"this_property": ["The learned potential PET-OMat, first guess at the structure, which DFT may not use (4 atoms): 11 s on 4 vCPUs (AMD EPYC).", "The learned potential PET-OMat, screening and relaxations of candidate slabs, 3 runs (at most 112 atoms): from 24 s (1 face) to 66 s (8 faces) on 16 vCPUs (Intel Xeon), summing to 2.0 min.", "r²SCAN relaxation in a fixed cell, 4 runs (cell with vacuum): from 16 s (16 atoms, 100 k-points, 5 steps) to 46 s (48 atoms, 35 k-points, 4 steps) on 16 vCPUs (AMD EPYC), summing to 1.9 min.", "r²SCAN single point, 3 runs (cell with vacuum): from 17 s (28 atoms, 100 k-points) to 55 s (48 atoms, 70 k-points) on 16 vCPUs (AMD EPYC), summing to 1.8 min.", "r²SCAN single point, 5 runs: from 18 s (4 atoms, 3,332 k-points) to 47 s (8 atoms, 1,680 k-points) on 4 vCPUs (AMD EPYC), summing to 3.0 min.", "Together these used 1.7 vCPU-hours.", "These runs were for 4 cuts of its faces together."]}}